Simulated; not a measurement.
{"formula": "Ni2RhSb", "space_group": "C2/m", "property": "relaxed structure and formation energy", "method": {"name": "r²SCAN", "program": "dft", "known_error": "On magnetic metals in our tests, it missed measured formation enthalpies by 0.08 eV per atom and volumes by 2% on average. Its competing phases and elements may have used any of our builds. Put on one zero, their energies agreed within 0.13 meV per atom in nine of ten, but about one magnetic run in fifty ended in another state."}, "notes": ["A learned potential took the relaxation's first steps, and DFT finished it. No distortion of lower symmetry was looked for, except any that an order of spins or orbitals brings, so the crystal may be unstable against one.", "The values with spin–orbit coupling rest on a further run, with no atom moved and the spins started along c. All the others leave it out.", "The hull is built from a list of measured and predicted phases of these elements, in the same method. Most of those were relaxed by a learned potential and then loosely by DFT, which in a few left the potential's cell as it was.", "In our tests the cohesive energies of 22 transition metals missed by 0.4 eV per atom on average, and a compound carries its elements' errors in proportion.", "The states at the Fermi level are averaged over about 0.1 eV.", "A label such as Ni1 counts that element's sites, in the structure's order.", "The formation energy is relative to ferromagnetic fcc Ni, fcc Rh and rhombohedral Sb.", "Our list of phases has no other structure of this formula, so none was compared."], "caution": "Some of these results are doubtful; see the notes after them.", "structure": {"cell": {"a": 8.205, "b": 3.861, "c": 7.721, "beta": 117.83}, "sites": [["Ni", "2a", 0, 0, 0], ["Ni", "2c", 0, 0, 0.5], ["Ni", "4i", 0.2477, 0, 0.3823], ["Rh", "4i", 0.2548, 0, 0.8695], ["Sb", "4i", 0.4995, 0, 0.2597]], "relaxed_in": "r²SCAN", "before_relaxation": {"source": "a calculated one from the Alexandria database", "space_group": "C2/m", "cell": {"a": 8.261, "b": 3.902, "c": 7.83, "beta": 117.99}, "sites": [["Ni", "2a", 0, 0, 0], ["Ni", "2c", 0, 0, 0.5], ["Ni", "4i", 0.2489, 0, 0.383], ["Rh", "4i", 0.2518, 0, 0.8671], ["Sb", "4i", 0.4999, 0, 0.2576]]}}, "values": {"formation_energy_eV_per_atom": -0.158, "energy_above_hull_meV_per_atom": 104, "cohesive_energy_eV_per_atom": 4.48, "band_gap_eV": 0.0, "states_at_fermi_level_per_eV_per_atom": 0.77, "unenhanced_sommerfeld_coefficient_mJ_per_K2_per_mol_of_atoms": 1.81, "density_g_per_cm3": 10.5, "volume_Å3_per_atom": 13.52, "magnetic_order": "antiferromagnetic", "kind_of_order_is_decided_in_this_method": true, "net_moment_μB_per_formula_unit": 0.0, "formation_energy_with_spin_orbit_eV_per_atom": -0.153, "band_gap_with_spin_orbit_eV": 0.0, "states_at_fermi_level_with_spin_orbit_per_eV_per_atom": 0.77, "dimensions_of_bonding": 3, "is_polar": false, "nearest_neighbours_Å": {"Ni–Sb": 2.57, "Ni–Ni": 2.58, "Ni–Rh": 2.63}, "neighbours": {"Ni1": "6 Rh (4 at 2.63 and 2 at 2.71 Å), 2 Ni at 2.69 Å and 4 Sb at 2.78 Å [cuboctahedron]", "Ni2": "6 Ni (2 at 2.58 and 4 at 2.66 Å), 2 Rh at 2.63 Å and 4 Sb at 2.68 Å [cuboctahedron]", "Ni3": "4 Sb (1 at 2.57 and 3 at 2.64 Å), 6 Ni at 2.58 to 2.69 Å and 2 Rh at 2.73 Å [cuboctahedron]", "Rh": "6 Ni (3 at 2.63, 1 at 2.71 and 2 at 2.73 Å), 4 Sb (1 at 2.63, 2 at 2.67 and 1 at 2.73 Å) and 2 Rh at 2.82 Å [cuboctahedron]", "Sb": "8 Ni at 2.57 to 2.78 Å and 4 Rh (1 at 2.63, 2 at 2.67 and 1 at 2.73 Å) [cuboctahedron]"}, "shortest_distances_of_other_pairs_Å": {"Sb–Sb": 3.71}, "lowest_mixture_of_other_formulas": [{"formula": "RhSb", "space_group": "Pnma", "share_of_atoms": 0.5, "formation_energy_eV_per_atom": -0.524, "structure_is_from": "the Materials Project"}, {"formula": "Ni", "share_of_atoms": 0.5}], "energy_above_that_mixture_meV_per_atom": 104}, "notes_on_the_results": {"notes": ["DFT often gives a metal weak moments that the real one lacks, so this one's may not be real."]}, "run_times": {"relaxation_and_ground_state": ["The learned potential PET-OMat, first guess at the structure, which DFT may not use (8 atoms): 12 s on 4 vCPUs (AMD EPYC).", "r²SCAN single point, 3 runs (8 atoms): from 16 s (300 k-points, light settings) to 40 s (98 k-points, spin-polarised) on 4 vCPUs (Intel Xeon), summing to 90 s.", "r²SCAN single point, 10 runs: from 12 s (8 atoms, 400 k-points, spin-polarised, light settings) to 4.7 min (32 atoms, 288 k-points, spin-polarised) on 16 vCPUs (Intel Xeon), summing to 11 min.", "r²SCAN relaxation, 4 runs: from 13 s (8 atoms, 400 k-points, 5 steps) to 5.8 min (16 atoms, 200 k-points, spin-polarised, 6 steps) on 16 vCPUs (Intel Xeon), summing to 11 min.", "r²SCAN single point (16 atoms, 200 k-points, spin-polarised, light settings): 3.3 min on 16 vCPUs (Intel Xeon).", "r²SCAN single point with band energies, 2 runs (32 atoms, 288 k-points, bands at 148 k-points, spin-polarised): 7.1 to 7.5 min each on 16 vCPUs (Intel Xeon).", "r²SCAN single point with density of states (32 atoms, 48 k-points, 384-point k-mesh for the density of states, spin-polarised): 82 s on 16 vCPUs (AMD EPYC).", "r²SCAN+SOC single point with density of states (32 atoms, 48 k-points, 384-point k-mesh for the density of states): 12 min on 16 vCPUs (Intel Xeon).", "Together these used 14 vCPU-hours."]}}